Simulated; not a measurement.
{"formula": "C6H7N3O", "space_group": "C2/c", "property": "electric field gradients and quadrupole couplings", "method": {"name": "r²SCAN+rVV10", "program": "dft", "known_error": "In our tests on 74 crystals, 83 quadrupole couplings of various elements lay typically 10% from the measured ones, and within 25% four times in five, though small ones can be far off."}, "notes": ["The gradients are for atoms at rest. Vzz is the tensor's principal value of largest size. A coupling is the size of eQVzz/h, for the isotope's tabulated quadrupole moment Q (Stone, IAEA, INDC(NDS)-0833, 2021). A site's number counts its element's sites in the structure's order.", "Our tests had no ²H, and no ¹⁴N in a molecule. Where water or a CH₃, NH₃ or NH₄ group turns, a measured coupling is an average, and can be far smaller.", "The remaining notes are on the crystal's structure and ground state.", "In a crystal of molecules, the gap in r²SCAN+rVV10 was typically 35 to 45% narrower than by G₀W₀ in our tests."], "caution": "Some of these results are doubtful; see the notes after them.", "values": {"sites": {"C1": {"Vzz_1e21_V_per_m2": 3.12, "asymmetry": 0.42}, "C2": {"Vzz_1e21_V_per_m2": 2.41, "asymmetry": 0.61}, "C3": {"Vzz_1e21_V_per_m2": 3.23, "asymmetry": 0.69}, "C4": {"Vzz_1e21_V_per_m2": 3.24, "asymmetry": 0.05}, "C5": {"Vzz_1e21_V_per_m2": 3.17, "asymmetry": 0.06}, "C6": {"Vzz_1e21_V_per_m2": 3.78, "asymmetry": 0.06}, "H1": {"Vzz_1e21_V_per_m2": 3.11, "asymmetry": 0.2, "isotope": "2H", "quadrupole_coupling_size_MHz": 0.215, "highest_NQR_line_MHz": 0.171}, "H2": {"Vzz_1e21_V_per_m2": 3.25, "asymmetry": 0.16, "isotope": "2H", "quadrupole_coupling_size_MHz": 0.225, "highest_NQR_line_MHz": 0.178}, "H3": {"Vzz_1e21_V_per_m2": 3.29, "asymmetry": 0.18, "isotope": "2H", "quadrupole_coupling_size_MHz": 0.228, "highest_NQR_line_MHz": 0.181}, "H4": {"Vzz_1e21_V_per_m2": 2.61, "asymmetry": 0.09, "isotope": "2H", "quadrupole_coupling_size_MHz": 0.181, "highest_NQR_line_MHz": 0.139}, "H5": {"Vzz_1e21_V_per_m2": 2.94, "asymmetry": 0.04, "isotope": "2H", "quadrupole_coupling_size_MHz": 0.203, "highest_NQR_line_MHz": 0.154}, "H6": {"Vzz_1e21_V_per_m2": 2.75, "asymmetry": 0.04, "isotope": "2H", "quadrupole_coupling_size_MHz": 0.19, "highest_NQR_line_MHz": 0.145}, "H7": {"Vzz_1e21_V_per_m2": 2.86, "asymmetry": 0.04, "isotope": "2H", "quadrupole_coupling_size_MHz": 0.198, "highest_NQR_line_MHz": 0.15}, "O": {"Vzz_1e21_V_per_m2": -14.1, "asymmetry": 0.46, "isotope": "17O", "quadrupole_coupling_size_MHz": 8.71, "highest_NQR_line_MHz": 2.52}, "N1": {"Vzz_1e21_V_per_m2": -8.66, "asymmetry": 0.76, "Vzz_axis": "at 87° to the line to its nearest atom, an H", "isotope": "14N", "quadrupole_coupling_size_MHz": 4.28, "highest_NQR_line_MHz": 4.02}, "N2": {"Vzz_1e21_V_per_m2": -11.2, "asymmetry": 0.87, "Vzz_axis": "at 59° to the line to its nearest atom, an H", "isotope": "14N", "quadrupole_coupling_size_MHz": 5.54, "highest_NQR_line_MHz": 5.36}, "N3": {"Vzz_1e21_V_per_m2": -9.41, "asymmetry": 0.28, "Vzz_axis": "at 58° to its shortest bond (to C)", "isotope": "14N", "quadrupole_coupling_size_MHz": 4.65, "highest_NQR_line_MHz": 3.82}}}, "structure": {"cell": {"a": 18.933, "b": 3.674, "c": 17.704, "beta": 107.37}, "sites": [["C", "8f", 0.0578, 0.1358, 0.4098], ["C", "8f", 0.1167, -0.0016, 0.3766], ["C", "8f", 0.1528, 0.265, 0.7772], ["C", "8f", 0.1891, 0.0167, 0.4254], ["C", "8f", 0.2271, 0.2516, 0.8218], ["C", "8f", 0.2458, 0.1051, 0.8973], ["H", "8f", 0.0244, -0.008, 0.1914], ["H", "8f", 0.0484, 0.413, 0.0678], ["H", "8f", 0.0871, 0.0207, 0.0788], ["H", "8f", 0.1363, 0.3838, 0.7182], ["H", "8f", 0.1987, 0.1275, 0.484], ["H", "8f", 0.1968, 0.4136, 0.0668], ["H", "8f", 0.2305, 0.1466, 0.2022], ["O", "8f", 0.0743, 0.2879, 0.4754], ["N", "8f", 0.0121, 0.0829, 0.1345], ["N", "8f", 0.0712, 0.2221, 0.1101], ["N", "8f", 0.0981, 0.1386, 0.8032]], "relaxed_in": "r²SCAN+rVV10", "starting_structure": "a measured one from the Crystallography Open Database"}, "ground_state": {"method": "r²SCAN+rVV10", "program": "dft", "energy_above_hull_meV_per_atom": 228, "magnetic_order": "none"}, "notes_on_the_results": {"notes": ["By Löwdin's projections, N1's p orbital along the axis of Vzz holds 1.59 electrons, and the two across it 1.18 each on average; N2's p orbital along the axis of Vzz holds 1.76 electrons, and the two across it 1.17 each on average; N3's p orbital along the axis of Vzz holds 1.60 electrons, and the two across it 1.15 each on average. These counts move charge from anions to cations, so they compare only between sites with like neighbours, and to about 0.03 electron. In our tests such counts followed large changes of a gradient, but not always those of about 10%.", "Where the asymmetry is near 1, Vzz's sign and axis say little.", "The remaining notes are on the crystal's structure and ground state.", "Its volume ends 9% smaller than in the measured structure from which it began. The calculation leaves out thermal and zero-point expansion."]}, "run_times": {"this_property": ["r²SCAN+rVV10 single point with electric field gradients (68 atoms, 80 k-points): 31 s on 16 vCPUs (Intel Xeon).", "r²SCAN+rVV10 single point (68 atoms, 80 k-points): 44 s on 16 vCPUs (Intel Xeon).", "Together these used 20 vCPU-minutes."]}}